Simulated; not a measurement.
{"formula": "Ca3SbP", "space_group": "Pnma", "property": "lattice thermal conductivity", "of": {"temperature_K": 300}, "method": {"name": "the phonons' Boltzmann equation with three-phonon, four-phonon and isotope scattering, and wave-like tunnelling between branches, on forces from r²SCAN+rVV10", "program": "The DFT code, phono3py 4.13 and FourPhonon 1.3, with our own scripts for the force constants", "known_error": "In our test of r²SCAN near 300 K on 44 crystals that are bonded in three dimensions, it lay typically 13% above single crystals' measured values and 50% above polycrystals', and one in ten was off by a factor of 2."}, "notes": ["The crystal is taken as perfectly ordered, and any mixing of its elements on one kind of site, as in a solid solution, would usually lower the conductivity, and greatly if their masses differ widely.", "The conductivity is a mean over directions, for the perfect lattice as it is at 0 K, whether or not that survives to this temperature.", "The force constants were fitted to the forces in 70 randomly displaced supercells, with Born charges found by perturbation theory with r²SCAN.", "The strongest bonds set the cubic forces' share, which says little of a loosely held atom.", "The carriers' medians are weighted by the heat that each mode carries, and that of the free path needn't be the product of the other two. These medians follow whichever modes still carry the heat, so more scattering can raise them.", "Branches are counted from the lowest at each wavevector.", "The phonons' mesh has 315 wavevectors, and a listed mode's share of the heat is that of all its equivalent wavevectors together. The modes nearest Γ also stand for the longer waves that the mesh misses, so their shares, and those of the lowest frequencies, depend on the mesh.", "Tunnelling between branches is in the conductivity, and is left out of the shares of the heat and of the medians.", "An element's sites are numbered in the order in which the structure lists them.", "Wavevectors q are in the reciprocal axes of the conventional cell.", "The values leave out spin–orbit coupling.", "The remaining notes are on the crystal's structure and ground state.", "The gap in r²SCAN+rVV10 is typically 20 to 30% too narrow, by our tests."], "values": {"conductivity_W_per_m_K": 1.3, "conductivity_by_axis_W_per_m_K": {"a": 1.3, "b": 1.5, "c": 1.2}, "isotopically_pure_conductivity_W_per_m_K": 1.3, "conductivity_in_100_nm_grains_W_per_m_K": 1.2, "conductivity_by_axis_within_one_100_nm_grain_W_per_m_K": {"a": 1.1, "b": 1.3, "c": 1.1}, "frequency_below_which_heat_is_carried_in_100_nm_grains_cm-1": {"50%": 126, "90%": 245}, "percent_of_heat_by_the_lowest_three_branches_in_100_nm_grains": 33, "lattice_thermal_diffusivity_mm2_per_s": 1.0, "isochoric_heat_capacity_MJ_per_m3_K": 1.28, "heat_carriers": {"median_free_path_nm": 3.7, "median_speed_km_per_s": 2.0, "median_lifetime_ps": 2.1, "percent_of_heat_capacity_that_carries_half_the_heat": 4.0}, "frequency_below_which_heat_is_carried_cm-1": {"50%": 80, "90%": 238}, "percent_of_heat_by_frequency_cm-1": {"0 to 50": 43, "50 to 100": 8, "100 to 150": 13, "150 to 200": 14, "200 to 250": 14, "250 to 300": 4, "over 300": 3}, "percent_of_heat_by_branch": {"1": 13, "2": 13, "3": 16, "4": 1, "5": 1, "6": 1, "7 to 60": 55}, "modes_that_carry_the_most_heat": [{"branch": 3, "at": "q = (0, 0, 1/9)", "equivalent_wavevectors": 2, "frequency_cm-1": 23, "speed_km_per_s": 4.3, "lifetime_ps": 40, "percent_of_heat": 4.4}, {"branch": 3, "at": "q = (1/7, 0, 0)", "equivalent_wavevectors": 2, "frequency_cm-1": 30, "speed_km_per_s": 4.4, "lifetime_ps": 21, "percent_of_heat": 3.2}, {"branch": 3, "at": "q = (1/7, 0, 1/9)", "equivalent_wavevectors": 4, "frequency_cm-1": 38, "speed_km_per_s": 4.1, "lifetime_ps": 12, "percent_of_heat": 2.6}, {"branch": 3, "at": "q = (0, 1/5, 0)", "equivalent_wavevectors": 2, "frequency_cm-1": 29, "speed_km_per_s": 4.1, "lifetime_ps": 14, "percent_of_heat": 2.0}, {"branch": 1, "at": "q = (1/7, 0, 1/9)", "equivalent_wavevectors": 4, "frequency_cm-1": 19, "speed_km_per_s": 2.3, "lifetime_ps": 28, "percent_of_heat": 1.9}, {"branch": 3, "at": "q = (0, 1/5, 1/9)", "equivalent_wavevectors": 4, "frequency_cm-1": 36, "speed_km_per_s": 3.8, "lifetime_ps": 8.5, "percent_of_heat": 1.6}, {"branch": 2, "at": "q = (0, 1/5, 0)", "equivalent_wavevectors": 2, "frequency_cm-1": 19, "speed_km_per_s": 2.9, "lifetime_ps": 22, "percent_of_heat": 1.5}, {"branch": 3, "at": "q = (1/7, 1/5, 0)", "equivalent_wavevectors": 4, "frequency_cm-1": 41, "speed_km_per_s": 3.8, "lifetime_ps": 7.7, "percent_of_heat": 1.5}], "heat_capacity_weighted_anharmonic_linewidth_percent_of_frequency": 3.1, "cubic_forces_at_classical_thermal_displacements_percent_of_harmonic": 19, "four_phonon_percent_of_heat_carrying_phonons_scattering": 15, "tunnelling_percent_of_conductivity": 18}, "structure": {"cell": {"a": 7.785, "b": 10.532, "c": 7.404}, "sites": [["Ca", "4c", 0.047, 0.25, 0.1109], ["Ca", "8d", 0.1965, 0.056, 0.6935], ["Sb", "4c", 0.4332, 0.25, 0.9813], ["P", "4a", 0, 0, 0]], "relaxed_in": "r²SCAN+rVV10", "starting_structure": "a calculated one from the Alexandria database"}, "ground_state": {"method": "r²SCAN+rVV10", "program": "dft", "energy_above_hull_meV_per_atom": 0, "magnetic_order": "none"}, "notes_on_the_results": {"notes": ["The conductivity would be 17% higher without four-phonon scattering, and 1% lower in the relaxation-time approximation.", "Our own correction for the longest sound waves, which phono3py's mesh samples poorly, gives 9% of the conductivity.", "The grains' walls are taken to scatter every phonon. The conductivity in grains includes 0.24 W/(m K) of tunnelling, which was calculated again with the walls' scattering added to the modes' widths. The values by axis within one grain include tunnelling.", "Tunnelling isn't calculated again for the mean values without four-phonon scattering and with one isotope of each element, but is held at 0.24 W/(m K).", "By the fitted force constants, the lowest optical mode at Γ is 43 cm⁻¹, with 55% of its kinetic energy on Sb and 42% on Ca (41% on Ca2); and the lowest mode of the waves that double the cell, at q = (0, 1/2, 0), is 36 cm⁻¹, moving the atoms mostly along c, with 50% of its kinetic energy on Sb and 42% on Ca (33% on Ca2). Under 40 cm⁻¹ the fit can be off by tens of cm⁻¹, and can hide a weak instability. A mode can be low because its atoms are heavy, so these shares needn't show which atom is held most loosely.", "A separate calculation of its harmonic spectrum, by frozen waves, found no imaginary mode at its own wavevectors."]}, "run_times": {"this_property": ["Drawing of randomly displaced supercells: 1 s on 4 vCPUs (AMD EPYC).", "r²SCAN+rVV10 single point, 74 runs: from 10 s (60 atoms, 4 k-points) to 63 s (100 atoms, 2×2×2 k-mesh) on 16 vCPUs (AMD EPYC), summing to 34 min.", "r²SCAN DFPT permittivity and Born charges with their ground state (20 atoms, 36 k-points, further k-points of its own for the field's response): 74 s on 16 vCPUs (AMD EPYC).", "phono3py and FourPhonon, phonon Boltzmann transport with three-phonon scattering and randomly sampled four-phonon processes, after a fit of force constants to given forces (20 atoms, 315 three-phonon q-points): 5.0 min on 16 vCPUs (AMD EPYC).", "Together these used 11 vCPU-hours."]}}